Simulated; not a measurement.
{"formula": "NaBaP3O9", "space_group": "P2_12_12_1", "property": "point defect", "of": {"defect": "interstitial H"}, "method": {"name": "DD-RSH-CAM supercell at one k-point, with the atoms held where r²SCAN left them after a search in PBEsol, and corrected for its size", "program": "VASP 6.6.1, with our DFT code for the band gap and the permittivities, and pydefect 0.10.1 for the correction", "known_error": "Hydrogen's levels were 0.13 eV from measured ones on average in eight semiconductors, though in wide gaps it came out deep where a shallow state is also seen."}, "notes": ["Charges from +1 to −1 were calculated, in a supercell of 112 atoms whose images lie 11.5 Å apart. There, at one mean-value k-point, away from Γ, VASP relaxed eleven defect structures with PBEsol, and then, with r²SCAN, the best at each charge that the defect held. A relaxation stops, often at its first step in the second functional, once it is predicted to gain under 4 meV more in the first or 8 meV in the second, and that gain is counted. One that runs out of steps may have up to 50 meV left. The size correction (after Kumagai and Oba) uses a static permittivity of 5.9 to 6.4 by axis.", "Only its likeliest places were calculated, so a lower one may have been missed. Only the nearest neighbours are listed, so longer bonds may be left out.", "In our tests on nine oxides of Zn, Cd or main-group metals, DD-RSH-CAM's gap was always wider than the measured one, by 0.7 eV on average. So this gap may be too wide, and levels may lie nearer one edge or both than is given.", "The remaining notes are on the crystal's structure and ground state.", "The gap in r²SCAN is typically 20 to 30% too narrow, by our tests."], "caution": "Some of these results are doubtful; see the notes after them.", "values": {"host_band_gap_eV": 10.43, "stable_charges": [1, -1], "transition_levels": [{"charges": "+1/-1", "above_valence_band_eV": 6.21, "below_conduction_band_eV": 4.23}]}, "structure": {"cell": {"a": 5.773, "b": 11.09, "c": 12.32}, "sites": [["Na", "4a", 0.102, 0.0245, 0.3647], ["Ba", "4a", 0.0965, 0.3925, 0.4176], ["P", "4a", 0.09, 0.2996, 0.6854], ["P", "4a", 0.1022, 0.6512, 0.6438], ["P", "4a", 0.115, 0.9121, 0.6292], ["O", "4a", 0.0106, 0.0611, 0.9275], ["O", "4a", 0.0218, 0.999, 0.5481], ["O", "4a", 0.0846, 0.1805, 0.7593], ["O", "4a", 0.0816, 0.4028, 0.7766], ["O", "4a", 0.1062, 0.7785, 0.58], ["O", "4a", 0.1224, 0.8038, 0.8846], ["O", "4a", 0.1576, 0.062, 0.1807], ["O", "4a", 0.169, 0.3741, 0.1943], ["O", "4a", 0.1845, 0.6931, 0.1271]], "relaxed_in": "r²SCAN", "starting_structure": "a measured one from the Crystallography Open Database"}, "ground_state": {"method": "r²SCAN", "program": "our DFT code", "energy_above_hull_meV_per_atom": 0, "magnetic_order": "none"}, "notes_on_the_results": {"notes": ["VASP then ran DD-RSH-CAM on three of the defect's structures and on the perfect cell, with the atoms held. Those are the states that were stable in r²SCAN or might become so, and the hybrid hasn't tested any other charge. The valence-band top is the perfect cell's highest level, moved by r²SCAN's step from its k-point to the true top, and the gap of 10.4 eV is DD-RSH-CAM's by our DFT code. DD-RSH-CAM's share of exact exchange falls from 100% at short range to 41% at long range, which is the inverse of the crystal's electronic permittivity, and is half way between at 0.3 Å.", "As the Fermi level rises through the gap, the defect's charge goes from +1 to −1. (+1/−1) lies 6.21 eV above the valence-band top and 4.23 eV below the conduction-band bottom. It takes more than one electron at once (negative U), and there the charge 0 lies 2.64 eV higher.", "Counting from the valence-band top, the study from r²SCAN's energies, in HSE06's gap of 7.5 eV, has (+1/−1) at 3.97 eV. That puts (+1/−1) 3.48 eV below HSE06's conduction-band bottom.", "At a charge of +1, it has 1 O at 1.06 Å, and 2 O atoms have moved 0.6 to 0.8 Å towards it. At a charge of −1, it has 1 P at 1.38 Å, and one P atom has moved 0.9 Å towards it.", "At a charge of −1, DD-RSH-CAM leaves a force of 1.3 eV/Å, net of any in the perfect cell, on an atom, so that state might gain up to some tenths of an eV by relaxing."]}, "run_times": {"this_property": ["Our DFT code, r²SCAN DFPT permittivity and Born charges with their ground state (56 atoms, 12 k-points, further k-points of its own for the field's response): 87 s on 16 vCPUs (Intel Xeon).", "Our DFT code, RPA@r²SCAN dielectric matrix at one q-point with its ground state (56 atoms, 2 k-points, 3,290 empty bands, 100 eV screening cutoff): 4.0 min on 16 vCPUs (AMD EPYC).", "Our DFT code, DD-RSH-CAM single point (56 atoms, 8 k-points): 3.7 min on 32 vCPUs (Intel Xeon).", "Our DFT code, DD-RSH-CAM's screened stand-in single point with band energies (56 atoms, 8 k-points, bands at 2 k-points): 7.8 min on 32 vCPUs (Intel Xeon).", "Our DFT code, r²SCAN single point (56 atoms, 12 k-points): 51 s on 4 vCPUs (AMD EPYC).", "Our DFT code, HSE06 single point with band energies (56 atoms, 8 k-points, bands at 2 k-points): 4.3 min on 32 vCPUs (AMD EPYC).", "Our DFT code, r²SCAN single point with band energies (56 atoms, 45 k-points, bands at 4 k-points): 24 s on 16 vCPUs (AMD EPYC).", "Our DFT code, r²SCAN DFPT Γ-point phonons, permittivity and Born charges with their ground state (56 atoms, 12 k-points, further k-points of its own for the field's response): 4.7 min on 16 vCPUs (AMD EPYC).", "pydefect, finite-size charge corrections, 13 runs: 2 to 3 s each on 4 vCPUs (AMD EPYC), summing to 34 s.", "Its runs, timed or not, include those on the perfect crystal, and the semilocal search for the defect's structures."]}}